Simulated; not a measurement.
{"formula": "Pm(SeO3)Cl", "space_group": "Pnma", "property": "relaxed structure and formation energy", "method": {"name": "r²SCAN", "program": "our DFT code", "known_error": "On compounds of trivalent lanthanides with 4f in the core in our tests, it missed measured volumes by 1.5% and five formation enthalpies by 0.1 eV per atom on average. Its competing phases and elements may have used any of our builds. Put on one zero, their energies agreed within 0.13 meV per atom in nine of ten, but about one magnetic run in fifty ended in another state."}, "notes": ["A learned potential took the relaxation's first steps, and DFT finished it. No distortion of lower symmetry was looked for, except any that an order of spins or orbitals brings, so the crystal may be unstable against one.", "The hull is built from a list of measured and predicted phases of these elements, in the same method. Most of those were relaxed by a learned potential and then loosely by DFT, which in a few left the potential's cell as it was.", "The density takes Pm's mass number as 145.", "A label such as O1 counts that element's sites, in the structure's order.", "The formation energy is relative to double hcp Pm, trigonal Se, Cl₂ molecules and O₂ molecules.", "Our list of phases has no other structure of this formula, so none was compared.", "Pm is calculated as trivalent, with its 4f electrons held in the core, so their moment and levels are left out. Its PAW file is pslibrary's, regenerated with an added f projector that was set by agreement with VASP.", "Holding 4f in the core leaves false steps in formation energy from one lanthanide to the next. In our tests against measurement, and relative to La₂O₃, the sesquioxides in plain r²SCAN are bound too weakly by 0.4 eV for each Pr, 0.25 for Nd and 0.1 for Sm, and too strongly by up to 0.1 for Tb to Er and 0.2 for Tm. Gd's and Lu's, with 4f in the valence, are 0.15 and 0.2 too weak on that scale. The steps are smaller in alloys. The energy above the hull mostly cancels these steps. A frozen 4f shell overstates the lanthanides' contraction. In our r²SCAN tests against measured cells, insulators' volumes were typically 2% too large with Pr or Nd and 1 to 2% too small with Dy to Tm, against 0.5% too large with Y, La or Lu.", "Promethium has no stable isotope, so this crystal is radioactive.", "The gap in r²SCAN is usually too narrow, but the 4f levels that are left out, above all Pr's and Tb's, can really lie inside a wide gap, and make the real one narrower still."], "values": {"formation_energy_eV_per_atom": -2.187, "energy_above_hull_meV_per_atom": 0, "band_gap_eV": 5.02, "gap_is_direct": false, "least_direct_gap_eV": 5.09, "density_g_per_cm3": 4.27, "volume_Å3_per_atom": 19.94, "magnetic_order_without_4f_moments": "none", "dimensions_of_bonding": 3, "is_polar": false, "nearest_neighbours_Å": {"Se–O": 1.67, "Pm–O": 2.29, "Pm–Cl": 2.81}, "neighbours": {"Pm": "5 O (1 at 2.29, 2 at 2.36 and 2 at 2.45 Å) and 2 Cl at 2.81 Å [PmO₅Cl₂ pentagonal bipyramid]", "Se": "3 O (1 at 1.67 and 2 at 1.73 Å) [SeO₃ trigonal pyramid]", "Cl": "2 Pm at 2.81 Å (143° apart)", "O1": "1 Se at 1.67 Å and 1 Pm at 2.29 Å", "O2": "1 Se at 1.73 Å and 2 Pm at 2.36 and 2.45 Å"}, "shortest_distances_of_other_pairs_Å": {"Pm–Pm": 3.99}, "lowest_mixture_of_other_formulas": [{"formula": "Pm2(SeO3)3", "space_group": "P-1", "share_of_atoms": 0.778, "formation_energy_eV_per_atom": -2.015, "structure_is_by_analogy": true}, {"formula": "PmCl3", "space_group": "P6_3/m", "share_of_atoms": 0.222, "formation_energy_eV_per_atom": -2.671, "structure_is_by_analogy": true}], "energy_above_that_mixture_meV_per_atom": -26}, "structure": {"cell": {"a": 7.409, "b": 7.152, "c": 9.03}, "sites": [["Pm", "4c", 0.1103, 0.25, 0.038], ["Se", "4c", 0.2134, 0.25, 0.6302], ["Cl", "4c", 0.4461, 0.25, 0.1818], ["O", "4c", 0.2521, 0.25, 0.8128], ["O", "8d", 0.1436, 0.5761, 0.0687]], "relaxed_in": "r²SCAN", "before_relaxation": {"source": "a guess, made by putting other elements into another crystal's structure, and relaxing or resizing it with learned potentials", "space_group": "Pnma", "cell": {"a": 7.379, "b": 7.128, "c": 9.028}, "sites": [["Pm", "4c", 0.1088, 0.25, 0.0393], ["Se", "4c", 0.2119, 0.25, 0.6307], ["Cl", "4c", 0.4466, 0.25, 0.1795], ["O", "4c", 0.2519, 0.25, 0.815], ["O", "8d", 0.1432, 0.5751, 0.0675]]}}, "notes_on_the_results": {"notes": ["Through its 2 Cl and 5 O, Pm shares edges with 2 Pm and 1 Se, and corners with 2 Pm and 3 Se. Through its 3 O, Se shares an edge with 1 Pm, and corners with 3 Pm.", "The relaxed crystal is itself among the listed phases, one built by analogy with a form of SmSeClO₃.", "No moments survive from a start with parallel spins.", "The band gap is indirect, from the zone-boundary point k = (0.5, 0, 0) to a point near k = (0.5, 0.41, 0.5). The least direct gap lies at a point near k = (0.29, 0.32, 0.32). Here k is in the reciprocal axes of the conventional cell."]}, "run_times": {"relaxation_and_ground_state": ["The learned potential PET-OMat, first guess at the structure, which DFT may not use (24 atoms): 14 s on 4 vCPUs (AMD EPYC).", "Our DFT code, r²SCAN single point (24 atoms, 24 k-points, spin-polarised): 17 s on 4 vCPUs (AMD EPYC).", "Our DFT code, r²SCAN single point (24 atoms, 96 k-points): 14 s on 16 vCPUs (Intel Xeon).", "Our DFT code, r²SCAN relaxation (24 atoms, 24 k-points, 6 steps): 8 s on 16 vCPUs (AMD EPYC).", "Our DFT code, r²SCAN single point with band energies, 4 runs (24 atoms, 24 k-points): from 8 s (bands at 58 k-points) to 13 s (bands at 30 k-points) on 16 vCPUs, summing to 42 s.", "Together these used 19 vCPU-minutes."]}}